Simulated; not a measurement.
{"formula": "C5H7N5O2S", "space_group": "P2_1/c", "property": "electric field gradients and quadrupole couplings", "method": {"name": "r²SCAN+rVV10", "program": "dft", "known_error": "In our tests on 74 crystals, 83 quadrupole couplings of various elements lay typically 10% from the measured ones, and within 25% four times in five, though small ones can be far off."}, "notes": ["The gradients are for atoms at rest. Vzz is the tensor's principal value of largest size. A coupling is the size of eQVzz/h, for the isotope's tabulated quadrupole moment Q (Stone, IAEA, INDC(NDS)-0833, 2021). A site's number counts its element's sites in the structure's order.", "Our tests had no ²H, and no ¹⁴N in a molecule. Where water or a CH₃, NH₃ or NH₄ group turns, a measured coupling is an average, and can be far smaller.", "The remaining notes are on the crystal's structure and ground state.", "In a crystal of molecules, the gap in r²SCAN+rVV10 was typically 35 to 45% narrower than by G₀W₀ in our tests."], "caution": "Some of these results are doubtful; see the notes after them.", "values": {"sites": {"C1": {"Vzz_1e21_V_per_m2": -2.89, "asymmetry": 0.87}, "C2": {"Vzz_1e21_V_per_m2": -2.04, "asymmetry": 0.37}, "C3": {"Vzz_1e21_V_per_m2": -2.94, "asymmetry": 0.29}, "C4": {"Vzz_1e21_V_per_m2": 0.96, "asymmetry": 0.19}, "C5": {"Vzz_1e21_V_per_m2": 1.26, "asymmetry": 0.32}, "H1": {"Vzz_1e21_V_per_m2": 2.86, "asymmetry": 0.1, "isotope": "2H", "quadrupole_coupling_size_MHz": 0.198, "highest_NQR_line_MHz": 0.153}, "H2": {"Vzz_1e21_V_per_m2": 2.83, "asymmetry": 0.03, "isotope": "2H", "quadrupole_coupling_size_MHz": 0.196, "highest_NQR_line_MHz": 0.148}, "H3": {"Vzz_1e21_V_per_m2": 2.83, "asymmetry": 0.04, "isotope": "2H", "quadrupole_coupling_size_MHz": 0.196, "highest_NQR_line_MHz": 0.149}, "H4": {"Vzz_1e21_V_per_m2": 2.92, "asymmetry": 0.07, "isotope": "2H", "quadrupole_coupling_size_MHz": 0.202, "highest_NQR_line_MHz": 0.155}, "H5": {"Vzz_1e21_V_per_m2": 2.84, "asymmetry": 0.03, "isotope": "2H", "quadrupole_coupling_size_MHz": 0.196, "highest_NQR_line_MHz": 0.149}, "H6": {"Vzz_1e21_V_per_m2": 2.7, "asymmetry": 0.05, "isotope": "2H", "quadrupole_coupling_size_MHz": 0.186, "highest_NQR_line_MHz": 0.142}, "H7": {"Vzz_1e21_V_per_m2": 2.74, "asymmetry": 0.04, "isotope": "2H", "quadrupole_coupling_size_MHz": 0.189, "highest_NQR_line_MHz": 0.144}, "O1": {"Vzz_1e21_V_per_m2": 11.4, "asymmetry": 0.05, "isotope": "17O", "quadrupole_coupling_size_MHz": 7.06, "highest_NQR_line_MHz": 2.12}, "O2": {"Vzz_1e21_V_per_m2": 11.7, "asymmetry": 0.08, "isotope": "17O", "quadrupole_coupling_size_MHz": 7.22, "highest_NQR_line_MHz": 2.16}, "N1": {"Vzz_1e21_V_per_m2": -8.2, "asymmetry": 0.02, "Vzz_axis": "at 52° to its shortest bond (to C)", "isotope": "14N", "quadrupole_coupling_size_MHz": 4.06, "highest_NQR_line_MHz": 3.06}, "N2": {"Vzz_1e21_V_per_m2": -7.24, "asymmetry": 0.44, "Vzz_axis": "at 85° to its shortest bond (to C)", "isotope": "14N", "quadrupole_coupling_size_MHz": 3.58, "highest_NQR_line_MHz": 3.08}, "N3": {"Vzz_1e21_V_per_m2": 5.04, "asymmetry": 0.4, "Vzz_axis": "at 88° to its shortest bond (to N)", "isotope": "14N", "quadrupole_coupling_size_MHz": 2.49, "highest_NQR_line_MHz": 2.12}, "N4": {"Vzz_1e21_V_per_m2": -1.04, "asymmetry": 0.79, "Vzz_axis": "at 47° to its shortest bond (to N)", "isotope": "14N", "quadrupole_coupling_size_MHz": 0.515, "highest_NQR_line_MHz": 0.488}, "N5": {"Vzz_1e21_V_per_m2": 10.5, "asymmetry": 0.66, "Vzz_axis": "at 20° to its shortest bond (to N)", "isotope": "14N", "quadrupole_coupling_size_MHz": 5.18, "highest_NQR_line_MHz": 4.74}, "S": {"Vzz_1e21_V_per_m2": -6.42, "asymmetry": 0.56, "isotope": "33S", "quadrupole_coupling_size_MHz": 10.8, "highest_NQR_line_MHz": 5.66}}}, "structure": {"cell": {"a": 7.983, "b": 9.938, "c": 10.564, "beta": 100.34}, "sites": [["C", "4e", 0.0351, 0.0322, 0.2325], ["C", "4e", 0.0773, 0.0596, 0.8277], ["C", "4e", 0.1579, 0.607, 0.607], ["C", "4e", 0.2264, 0.7133, 0.9583], ["C", "4e", 0.291, 0.6672, 0.5428], ["H", "4e", 0.0272, 0.1124, 0.3], ["H", "4e", 0.1274, 0.743, 0.878], ["H", "4e", 0.1732, 0.6364, 0.0128], ["H", "4e", 0.2097, 0.0708, 0.821], ["H", "4e", 0.3318, 0.6691, 0.9196], ["H", "4e", 0.3416, 0.5894, 0.4864], ["H", "4e", 0.399, 0.6972, 0.6159], ["O", "4e", 0.3387, 0.1815, 0.3296], ["O", "4e", 0.4928, 0.5085, 0.2647], ["N", "4e", 0.0008, 0.1445, 0.9042], ["N", "4e", 0.1882, 0.0015, 0.1922], ["N", "4e", 0.1987, 0.1185, 0.5637], ["N", "4e", 0.2743, 0.2135, 0.5828], ["N", "4e", 0.3662, 0.1842, 0.0927], ["S", "4e", 0.3636, 0.0949, 0.2268]], "relaxed_in": "r²SCAN+rVV10", "starting_structure": "a measured one from the Crystallography Open Database"}, "ground_state": {"method": "r²SCAN+rVV10", "program": "dft", "energy_above_hull_meV_per_atom": 360, "magnetic_order": "none"}, "notes_on_the_results": {"notes": ["By Löwdin's projections, N1's p orbital along the axis of Vzz holds 1.59 electrons, and the two across it 1.17 each on average; N2's p orbital along the axis of Vzz holds 1.57 electrons, and the two across it 1.23 each on average; N5's p orbital along the axis of Vzz holds 1.01 electrons, and the two across it 1.47 each on average. These counts move charge from anions to cations, so they compare only between sites with like neighbours, and to about 0.03 electron. In our tests such counts followed large changes of a gradient, but not always those of about 10%.", "Where the asymmetry is near 1, Vzz's sign and axis say little."]}, "run_times": {"this_property": ["r²SCAN+rVV10 single point with electric field gradients (80 atoms, 54 k-points): 55 s on 16 vCPUs (Intel Xeon).", "r²SCAN+rVV10 single point (80 atoms, 54 k-points): 38 s on 16 vCPUs (AMD EPYC).", "Together these used 25 vCPU-minutes."]}}